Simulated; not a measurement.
{"formula": "CaGd2O4", "space_group": "Cmcm", "property": "Bader charges", "method": {"name": "r²SCAN, with Bader's analysis of the density", "program": "our DFT code", "known_error": "In our tests on over 100 crystals, our DFT code's and VASP's mean charges of an element differed by 0.01 e in the median, and by about 0.3 e at most, in perchlorates, where our DFT code's match a calculation with all the electrons."}, "notes": ["A Bader charge is not an oxidation state: in a salt it's usually smaller, and in an alloy it also counts how the atoms share the space.", "Our own script averages the atoms' charges, and gives any maximum of the density on a bond between two like atoms of a non-metal or metalloid to those atoms.", "The remaining notes are on the crystal's structure and ground state.", "The gap in r²SCAN is typically 20 to 30% too narrow, by our tests.", "r²SCAN can choose the wrong magnetic order, or give one to a crystal that really has none."], "caution": "The crystal's structure or ground state is in some doubt; see the notes after the results.", "structure": {"cell": {"a": 3.344, "b": 11.167, "c": 11.009}, "sites": [["Ca", "4c", 0, 0.1125, 0.25], ["Gd", "8f", 0, 0.368, 0.0753], ["O", "4a", 0, 0, 0], ["O", "4c", 0, 0.4711, 0.25], ["O", "8f", 0, 0.268, 0.6144]], "relaxed_in": "r²SCAN", "starting_structure": "a calculated one from the Materials Project"}, "values": {"mean_charges_e": {"Ca": 1.59, "Gd": 2.07, "O": -1.43}, "mean_basin_volumes_Å3": {"Ca": 12.4, "Gd": 14.6, "O": 15.3}}, "ground_state": {"method": "r²SCAN", "program": "our DFT code", "energy_above_hull_meV_per_atom": 92, "magnetic_order": "antiferromagnetic"}, "notes_on_the_results": {"notes": ["The remaining notes are on the crystal's structure and ground state.", "Another structure of this formula, one from the Materials Project in space group Pnma, lies 17 meV per atom below the crystal.", "In rougher runs, whose k-points may differ, another magnetic order has nearly the lowest one's energy, and a gap in r²SCAN that is about 0.3 eV narrower."]}, "run_times": {"this_property": ["Our DFT code, r²SCAN single point with Bader charges (14 atoms, 192 k-points, spin-polarised): 45 s on 16 vCPUs (AMD EPYC)."]}}